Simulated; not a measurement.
{"formula": "Rb2CeErSe4", "space_group": "P2/m", "property": "effective masses", "method": {"name": "r²SCAN+rVV10 without spin–orbit coupling or phonons, as the bare bands' conductivity masses, averaged over each edge's carriers at 300 K", "program": "Our DFT code and BoltzTraP2 26.3.1", "known_error": "We have no test on magnets or on bands as narrow as its holes', whose masses depend strongly on the functional, and whose real carriers often hop as small polarons."}, "notes": ["A carrier's mass is the harmonic mean over directions.", "The distance to the next band is the least at one k-point, among the states within 0.1 eV of the edge.", "Real 4f levels, which are left out, can lie within the gap, and then take the place of a band edge.", "The moments are held in their order, which a real crystal may have lost at 300 K. Another order, even of nearly the same energy, can halve or double a heavy mass.", "Values are capped at 50 mₑ. A heavier mass is only rough, and the interpolation's noise can make it far too light.", "The remaining notes are on the crystal's structure and ground state.", "Er is calculated as trivalent, with its 4f electrons held in the core, so their moment and levels are left out. Its PAW file is pslibrary's, regenerated with an added f projector that was set by agreement with VASP.", "r²SCAN leaves the 4f electron of trivalent Ce at the Fermi level, which can make an insulator a metal. A partly filled 4f shell has several states in r²SCAN, and a calculation can end in one that is up to 0.1 eV per atom above the lowest.", "r²SCAN+rVV10 can choose the wrong magnetic order, or give one to a crystal that really has none."], "caution": "Some of these results are doubtful; see the notes after them.", "values": {"electron_mass_mₑ": 1.4, "electron_masses_by_direction_mₑ": {"at 7° from a": 1.3, "along b": 1.4, "at 7° from the normal to the ab plane": 1.5}, "electron_density_of_states_mass_mₑ": 1.5, "effective_density_of_conduction_states_at_300_K_per_cm3": 4.7e+19, "distance_to_the_next_conduction_band_of_its_spin_eV": 0.0, "hole_mass_mₑ": "over 50", "hole_masses_by_direction_mₑ": {"at 4° from a": "over 50", "along b": "over 50", "at 4° from the normal to the ab plane": "over 50"}, "hole_density_of_states_mass_mₑ": 27, "effective_density_of_valence_states_at_300_K_per_cm3": 3.5e+21, "distance_to_the_next_valence_band_of_its_spin_eV": 1.49}, "structure": {"cell": {"a": 7.407, "b": 4.269, "c": 8.264, "beta": 107.3}, "sites": [["Rb", "1a", 0, 0, 0], ["Rb", "1e", 0.5, 0.5, 0], ["Ce", "1f", 0, 0.5, 0.5], ["Er", "1g", 0.5, 0, 0.5], ["Se", "2m", 0.2453, 0, 0.7011], ["Se", "2n", 0.2783, 0.5, 0.3032]], "relaxed_in": "r²SCAN+rVV10", "starting_structure": "a calculated one from the Alexandria database"}, "ground_state": {"method": "r²SCAN+rVV10", "program": "our DFT code", "energy_above_hull_meV_per_atom": 10, "magnetic_order_without_the_4f_moments_of_Er": "antiferromagnetic", "kind_of_order_is_decided_in_this_method": false}, "notes_on_the_results": {"notes": ["Holes: 3000 mₑ at 4° from a, 4900 along b and 10000 at 4° from the normal to the ab plane, with a harmonic mean of 4800. Their density-of-states mass, with all bands and valleys, is 27.1 mₑ. At the edge's own wavevector, the next band of its spin lies 1.49 eV lower. Among the states within 0.1 eV of the edge, that vertical distance is no smaller.", "The gap of these bands, 0.93 eV, is well under HSE06's, 2.84, so their edges may be other states than the real ones, or have other shapes.", "The conduction band may be cerium's 4f, which r²SCAN misplaces.", "The magnetic cell is twice as large as the crystal's primitive cell. That folds the bands, so the next band can be the same one, brought from another wavevector.", "The remaining notes are on the crystal's structure and ground state.", "The magnetic order is undecided, since the lowest states are too close to rank with confidence.", "The gap depends on the order: in r²SCAN+rVV10 and on the same k-points, another state, with a net moment of 1.0 μB per formula unit, has a gap that is 0.07 eV narrower.", "Beside the open 4f shell of trivalent Ce, the gap in r²SCAN+rVV10 usually opens at the 4f levels, and one of this size was typically a third of HSE06's in our tests."]}, "run_times": {"this_property": ["Our DFT code, r²SCAN+rVV10 single point with band energies, 6 runs (16 atoms, 84 k-points, spin-polarised): from 31 s (bands at 1 k-point) to 3.4 min (bands at 320 k-points) on 16 vCPUs (AMD EPYC), summing to 11 min.", "BoltzTraP2, band interpolation and Boltzmann transport (16 atoms, 14 bands, 463 irreducible k-points): 10 s on 4 vCPUs (AMD EPYC).", "Together these used 3.0 vCPU-hours."]}}